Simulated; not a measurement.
{"formula": "PbFePuO6", "space_group": "P-31c", "property": "magnetic ground state among collinear orders", "method": {"name": "r²SCAN+U (U = 2.5 eV on Fe)", "program": "dft", "known_error": "On oxides and halides with a U in our tests, it told rightly whether a magnet has a net moment or is an antiferromagnet in 158 of 184, missed measured ordered moments by 0.3 μB on average, and gave an order to 10 of 11 that really have none."}, "notes": ["The moments are spins alone, and a site's is that within a sphere whose radius is about 0.4 of its atom's shortest bond.", "The values with spin–orbit coupling rest on a further run, with no atom moved and the spins started along c. All the others leave it out. A small change in an actinide's spin doesn't show that the coupling matters little.", "A partly filled 5f shell has several states in r²SCAN, and a calculation can end in one that is up to 0.1 eV per atom above the lowest, with another gap and another ranking of the magnetic orders.", "The moments on plutonium are the spins alone, without the orbital moment, which opposes the spin and is usually as large or larger. The real moments on plutonium, and their order, may be quite different, or they may vanish.", "r²SCAN puts the filled 5f levels of plutonium too high and the empty ones too low, so the real gap may be much wider than r²SCAN's, as it was by 1.5 to 2 eV in our tests of three dioxides.", "With spin–orbit coupling a gap in r²SCAN+U is usually too narrow, so it needn't be nearer the real one than the gap without."], "caution": "Some of these results are doubtful; see the notes after them.", "structure": {"cell": {"a": 5.349, "c": 10.675}, "sites": [["Pb", "2b", 0, 0, 0], ["Fe", "2c", "1/3", "2/3", 0.25], ["Pu", "2d", "2/3", "1/3", 0.25], ["O", "12i", 0.0039, 0.3708, 0.6477]], "relaxed_in": "r²SCAN+U (U = 2.5 eV on Fe)", "starting_structure": "a calculated one from the Alexandria database"}, "values": {"magnetic_order": "antiferromagnetic", "kind_of_order_is_decided_in_this_method": true, "net_moment_μB_per_formula_unit": 0.0, "site_moments_μB": {"Fe": [3.95, -3.95], "Pu": [1.2, -1.2], "O": [0.15, -0.15, 0.04, -0.04]}, "with_spin_orbit": {"sizes_of_spin_moments_μB": {"Fe": 3.95, "Pu": 1.09, "O": 0.08}}, "without_it_on_the_same_k_points": {"sizes_of_spin_moments_μB": {"Fe": 3.95, "Pu": 1.2, "O": {"from": 0.03, "to": 0.15}}}, "list_of_orders": [{"order": "the ground state's order (spins opposed in 1/3 of the Fe–Pu pairs at 3.09 Å and none at 5.33 Å)", "energy_meV_per_magnetic_atom": -0.7}, {"order": "spins opposed in none of the Fe–Pu pairs at 3.09 Å and all at 5.33 Å", "energy_meV_per_magnetic_atom": -0.2}, {"order": "spins opposed in none of the Fe–Pu pairs at 3.09 Å and half at 5.33 Å", "energy_meV_per_magnetic_atom": -0.1}, {"order": "spins opposed in 1/3 of the Fe–Pu pairs at 3.09 Å and half at 5.33 Å", "energy_meV_per_magnetic_atom": -0.1}, {"order": "parallel spins", "energy_meV_per_magnetic_atom": 0}, {"order": "spins opposed in all of the Fe–Pu pairs at 3.09 Å and none at 5.33 Å", "energy_meV_per_magnetic_atom": 7.2}, {"order": "Fe opposed to Pu (spins opposed in all of the Fe–Pu pairs at 3.09 Å and all at 5.33 Å)", "energy_meV_per_magnetic_atom": 9.6}]}, "ground_state": {"method": "r²SCAN+U", "program": "dft", "energy_above_hull_meV_per_atom": 86}, "notes_on_the_results": {"notes": ["By their coarse meshes of k-points, the list's energies can be several meV off.", "Spins are opposed in 1/3 of the Fe–Pu pairs at 3.09 Å. The spins form (100) layers 1.5 to 3.1 Å apart, two up and two down.", "This is the lowest state found from 13 collinear starts. The list's distances and energies, per Fe or Pu atom, are from rougher runs with fewer k-points, on the structure relaxed from parallel spins. With the two compared states relaxed and with the full k-points, this state lies 1.0 meV per Fe or Pu atom below parallel spins. The list leaves out further states, from +0.6 up.", "The ground state's band edges weren't searched for again with spin–orbit coupling, so its gap with that may be too wide."]}}